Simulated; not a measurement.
{"title": "C in place of N, by its depth in AlN(11-20)", "sort": "surface segregation", "process": "epitaxy on AlN from the vapour, or its doping, pretreatment or contamination", "equation": "C (deep) + N (shallow) → C (shallow) + N (deep)", "surface": "AlN(11-20): the unreconstructed a-plane. It is clean.", "series": [{"series": "surface segregation, as the crystal changes (dopant: C; its sublattice: anion sites; face: (11-20); cover: none)", "what_changes": "the crystal", "here": "AlN"}, {"series": "surface segregation, as the face changes (dopant: C; its sublattice: anion sites; crystal: AlN; cover: none)", "what_changes": "the face", "here": "(11-20)"}, {"series": "surface segregation, as the dopant changes (its sublattice: anion sites; crystal: AlN; face: (11-20); cover: none)", "what_changes": "the dopant", "here": "C"}], "method": {"slab": "The slab has 8 atomic layers, and was built at the bulk's r²SCAN+rVV10 lattice constants. Its lowest layer is held, as is the underside's ending of H. The top's reconstruction and cover were chosen, and weren't tested against others. The dopant was relaxed from the lattice's sites. No other form, such as an interstitial, was searched for. For this record DFT relaxed all but the 32 held atoms of the slab's 144 (Al₆₄CH₁₆N₆₃), in a periodic cell of 10.75 by 9.95 Å at 90° (1.07 nm²) that is 25 Å high. Any DFT that went into making the slab beforehand, as for its lattice constants, was done in our DFT code, another plane-wave PAW code.", "dft": "Plane-wave PAW DFT in VASP 6.6.1, with a cutoff of 500 eV, a 2×2 mesh of k-points shifted from Γ by 0.5 and 0.5 of a step, Gaussian smearing of 0.02 eV and a dipole correction. The PAW datasets are VASP's Al, C_GW_new, H_GW and N_GW_new, whose projectors are applied in real space on slabs. Structures were converged on r²SCAN+rVV10's own forces, to 0.03 eV/Å unless a doubt says otherwise, by our optimiser, in which a learned potential only chooses the next point. Each energy is then a single point from a fresh start, with its total moment held at a whole number. Where a closed shell on a slab had orbitals that polarise easily, or a narrow gap, a start with opposed moments was tried too, and a triplet if that won, if the gap was narrow or, in r²SCAN+rVV10, if one atom had filled and empty levels close together. A molecule with a small gap was tried at other total moments. Other methods began from r²SCAN+rVV10's moments, and on a slab kept an open shell's total. The lowest state is given, and that search can miss a lower one. The values in HSE06-D3(BJ), rev-vdW-DF2 and RPBE are such single points on r²SCAN+rVV10's structures, and not those methods' own minima or saddles. RPBE has no dispersion term, so can put a state that dispersion binds, as it does a large adsorbed molecule, far too high. Short launches in RPBE start each run, seed its spins, and print the charges of r²SCAN+rVV10's orbitals, which they then hold still. Their energies and forces, of which VASP can warn, aren't used.", "search": "Each slab was relaxed by DFT from the built lattice, with no search for rebuilt forms, so a lower form may exist."}, "known_errors": ["This sort of step missed our check against measurements. Against 6 measured segregation enthalpies on Si(001) and Ge(001), r²SCAN+rVV10 was off by 0.29 eV on average (53% of their mean size), and too low in 4. On the same structures the error was 0.30 eV (53%) in HSE06-D3(BJ), 0.26 eV (47%) in rev-vdW-DF2, 0.28 eV (51%) in RPBE. Of 9 differences over 0.3 eV between those cases, r²SCAN+rVV10 had the right sign in 8, and was off by 0.39 eV (72%) on average. The references are all one laboratory's, from growth that may not have reached equilibrium, and no compound was checked. These checks, and any counts of repeated searches, are from calculations in our DFT code, another code. On our DFT code's structures for 81 cases, VASP's barriers and energies differed from that code's by a mean 0.016 eV in r²SCAN+rVV10 (1.4% of their mean size), by 0.009 eV or less in HSE06-D3(BJ) and RPBE (under 1%), and by 0.031 eV in rev-vdW-DF2 (3%). In the 38 quickest of 64 cases that were repeated whole, r²SCAN+rVV10's values differed by a median 0.013 eV (1%). But three of those searches ended with another path or site, and had values up to fourfold, or 1.5 eV, apart.", "In our DFT code, a finer k-mesh moved barriers and reaction energies by under 0.01 eV on average (under 1%), and by 0.17 eV at most.", "Segregation energies can depend more on the k-mesh than that average, where the dopant gives a carrier. A dopant can also give its carrier to the surface's own states, and its energy then needn't have levelled off by the deep reference's layer. Those tests were in our DFT code.", "Energies are electronic ones, extrapolated to no smearing, with no zero-point, thermal or entropy terms and no spin–orbit coupling. They hold for this slab and coverage, and the slab's size wasn't varied for this case."], "values": [{"quantity": "segregation energy to the top atomic layer", "definition": "The neutral slab's energy with the C atom there, less that with it in the fifth atomic layer, so it's negative where the shallower site is favoured. There is one C atom to 107 Å² of the face, so neither state is the dilute bulk's.", "eV": {"r²SCAN+rVV10": -1.04, "HSE06-D3(BJ)": -1.13, "rev-vdW-DF2": -0.89, "RPBE": -0.85}, "agreement": "The slab's 3 methods with dispersion agree on the sign, and span 0.24 eV, or 23% of r²SCAN+rVV10's value. RPBE, without dispersion, has the same sign as r²SCAN+rVV10."}, {"quantity": "segregation energy to the second atomic layer", "definition": "As for the value before, at this site.", "eV": {"r²SCAN+rVV10": -0.23, "HSE06-D3(BJ)": -0.22, "rev-vdW-DF2": -0.23, "RPBE": -0.23}, "agreement": "The slab's 3 methods with dispersion agree on the sign, and span 0.01 eV, or 4% of r²SCAN+rVV10's value. RPBE, without dispersion, has the same sign as r²SCAN+rVV10."}, {"quantity": "segregation energy to the third atomic layer", "definition": "As for the value before, at this site.", "eV": {"r²SCAN+rVV10": -0.16, "HSE06-D3(BJ)": -0.22, "rev-vdW-DF2": -0.11, "RPBE": -0.04}, "agreement": "The slab's 3 methods with dispersion agree on the sign, and span 0.11 eV, or 69% of r²SCAN+rVV10's value. RPBE, without dispersion, has the same sign as r²SCAN+rVV10."}, {"quantity": "segregation energy to the fourth atomic layer", "definition": "As for the value before, at this site.", "eV": {"r²SCAN+rVV10": -0.02, "HSE06-D3(BJ)": -0.01, "rev-vdW-DF2": -0.04, "RPBE": -0.05}, "agreement": "The slab's 3 methods with dispersion agree on the sign, and span 0.03 eV."}], "notes": ["HSE06-D3(BJ)'s exact exchange is on VASP's coarser grid (PRECFOCK = Fast). "], "states": {"about": "All of these are r²SCAN+rVV10's, unless a key names another method. An atom's number is its place in the cell, and a bonded neighbour is any atom within about 1.3 times the sum of the covalent radii, which at a saddle can be a mere contact. An atom's moment is that within its Voronoi cell. A slab's gap and edges are those of the whole thin slab at its k-points, surface states and underside included, so they aren't the material's own. Those points omit Γ, so they can overstate even the slab's gap, and serve only to compare states. The dipole is the whole cell's, and is positive where its positive end is on top. Bader's charges are from VASP's smooth valence density, in basins that critic2 found, and in tests lay up to 0.23 e from those of our DFT code (about 6% of Si's, and 10% of H's). ", "each": [{"state": "C in the top atomic layer", "formula": "Al₆₄CH₁₆N₆₃", "forms_relaxed_by_dft": 1, "bonded_neighbours_Å": {"C7": "Al5 1.90, Al10 1.90, Al25 1.98"}, "bader_charges_e": {"C7": -2.21}, "moments_muB": {"cell": 1.0, "C7": 0.83}, "gap_eV": {"r²SCAN+rVV10": 1.91, "HSE06-D3(BJ)": 2.74}, "band_edges_from_the_vacuum_eV": {"r²SCAN+rVV10": {"highest_filled": -5.79, "lowest_empty": -3.88}, "HSE06-D3(BJ)": {"highest_filled": -6.25, "lowest_empty": -3.51}}, "dipole_e_Å": 0.75, "positions_Å": "Al5 4.62 2.47 18.06; C7 4.47 4.35 18.27; Al10 6.19 5.13 18.05; Al25 3.55 5.00 16.65"}, {"state": "C in the second atomic layer", "formula": "Al₆₄CH₁₆N₆₃", "forms_relaxed_by_dft": 1, "bonded_neighbours_Å": {"C24": "Al10 1.91, Al26 1.96, Al42 1.97, Al22 2.01"}, "bader_charges_e": {"C24": -2.45}, "moments_muB": {"cell": 1.0, "C24": 0.58}, "gap_eV": {"r²SCAN+rVV10": 0.95, "HSE06-D3(BJ)": 1.66}, "band_edges_from_the_vacuum_eV": {"r²SCAN+rVV10": {"highest_filled": -5.79, "lowest_empty": -4.85}, "HSE06-D3(BJ)": {"highest_filled": -6.26, "lowest_empty": -4.6}}, "dipole_e_Å": 0.78, "positions_Å": "Al10 6.06 5.19 18.09; Al22 7.24 2.44 16.64; C24 7.12 4.44 16.69; Al26 9.02 4.93 16.72; Al42 6.23 5.00 15.03"}, {"state": "C in the third atomic layer", "formula": "Al₆₄CH₁₆N₆₃", "forms_relaxed_by_dft": 1, "bonded_neighbours_Å": {"C39": "Al42 1.93, Al37 1.95, Al25 1.98, Al57 1.98"}, "bader_charges_e": {"C39": -2.48}, "moments_muB": {"cell": 1.0, "C39": 0.54, "N7": 0.22}, "gap_eV": {"r²SCAN+rVV10": 1.01, "HSE06-D3(BJ)": 1.77}, "band_edges_from_the_vacuum_eV": {"r²SCAN+rVV10": {"highest_filled": -5.72, "lowest_empty": -4.71}, "HSE06-D3(BJ)": {"highest_filled": -6.19, "lowest_empty": -4.42}}, "dipole_e_Å": 0.81, "positions_Å": "Al25 3.48 5.03 16.66; Al37 4.50 2.42 15.04; C39 4.51 4.37 15.10; Al42 6.34 5.00 15.02; Al57 3.54 5.02 13.50"}, {"state": "C in the fourth atomic layer", "formula": "Al₆₄CH₁₆N₆₃", "forms_relaxed_by_dft": 1, "bonded_neighbours_Å": {"C56": "Al58 1.93, Al42 1.94, Al74 1.94, Al54 2.02"}, "bader_charges_e": {"C56": -2.43}, "moments_muB": {"cell": 1.0, "C56": 0.59}, "gap_eV": {"r²SCAN+rVV10": 1.01, "HSE06-D3(BJ)": 1.78}, "band_edges_from_the_vacuum_eV": {"r²SCAN+rVV10": {"highest_filled": -5.89, "lowest_empty": -4.87}, "HSE06-D3(BJ)": {"highest_filled": -6.37, "lowest_empty": -4.59}}, "dipole_e_Å": 0.77, "positions_Å": "Al42 6.25 4.95 15.14; Al54 7.13 2.44 13.52; C56 7.19 4.47 13.51; Al58 9.03 5.02 13.52; Al74 6.25 4.97 11.88"}, {"state": "C in the fifth atomic layer", "formula": "Al₆₄CH₁₆N₆₃", "forms_relaxed_by_dft": 1, "bonded_neighbours_Å": {"C71": "Al89 1.93, Al74 1.94, Al57 1.95, Al69 2.01"}, "bader_charges_e": {"C71": -2.43}, "moments_muB": {"cell": 1.0, "C71": 0.6}, "gap_eV": {"r²SCAN+rVV10": 0.98, "HSE06-D3(BJ)": 1.74}, "band_edges_from_the_vacuum_eV": {"r²SCAN+rVV10": {"highest_filled": -5.84, "lowest_empty": -4.85}, "HSE06-D3(BJ)": {"highest_filled": -6.31, "lowest_empty": -4.57}}, "dipole_e_Å": 0.78, "positions_Å": "Al57 3.52 4.92 13.57; Al69 4.51 2.42 12.01; C71 4.47 4.43 11.94; Al74 6.34 4.95 11.92; Al89 3.54 5.03 10.36"}]}, "run_times": ["r²SCAN+rVV10 relaxation in VASP, with the learned potential PET-MAD choosing the steps, 5 runs (144 atoms): 1,481 to 3,824 s each on 32 vCPUs (AMD EPYC).", "r²SCAN+rVV10 single point in VASP, after a rough start in RPBE, 5 runs (144 atoms): 500 to 1,810 s each on 32 vCPUs (AMD EPYC).", "rev-vdW-DF2 single point in VASP, after a rough start in RPBE, 5 runs (144 atoms): 276 to 537 s each on 32 vCPUs (AMD EPYC, Intel Xeon).", "RPBE single point in VASP, after a rough start in RPBE, 5 runs (144 atoms): 324 to 1,137 s each on 32 vCPUs (AMD EPYC, Intel Xeon).", "HSE06-D3(BJ) single point in VASP, after a rough start in RPBE, 5 runs (144 atoms): 3,894 to 5,660 s each on 32 vCPUs (AMD EPYC, Intel Xeon)."]}